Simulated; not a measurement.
{"formula": "Zr3Ir2CuAl3", "space_group": "P-62m", "property": "optical response and colour of a metal", "method": {"name": "r²SCAN", "program": "dft", "known_error": "In our tests on 21 metals, its reflectance near 633 nm missed the measured one by 4 percentage points in the median, but by 19 to 28 in copper, TiN and AuAl₂, and in an earlier test by 38 in VN."}, "notes": ["The spectrum is that of independent particles, without local fields or spin–orbit coupling. The free electrons' damping isn't calculated, but taken as 0.1 eV. The transitions between bands are smeared by 0.1 eV, and their lifetimes, which would smooth peaks and dips, are left out.", "A reflectance is a flat surface's at normal incidence, and the colour is that of its mirror reflection in daylight. They and ε are means over polarisations. The film is free-standing and has that mean ε, and the sunlight is AM1.5G. The sphere is far smaller than the wavelength, and a value for a range is a mean over photon energy.", "The lowest plasmon is taken as the first energy at which ε₁ rises through zero with an ε₂ under 2, or under 5 if that zero is sharp. The strongest peak of energy loss can lie far higher. Over 8 eV ε₁ often grazes zero, so the plasmon can be many eV wide, and another zero could have counted. Its energy hasn't been tested against measurement."], "caution": "Some of these results are doubtful; see the notes after them.", "values": {"unscreened_plasma_energy_of_free_electrons_eV": 3.56, "least_unscreened_plasma_energy_over_polarisations_eV": 1.51, "polarisation_of_plasmon_and_onset": "along c", "lowest_plasmon_eV": 16.64, "interband_onset_eV": null, "reflectance_percent": {"450 nm": 54, "550 nm": 56, "633 nm": 56, "650 nm": 57}, "permittivity_at_633_nm": {"ε1": 0.74, "ε2": 25}, "interband_ε2": {"0.5 eV": 15, "0.75 eV": 36, "1 eV": 41, "1.25 eV": 39, "1.5 eV": 38, "2 eV": 24, "3 eV": 15, "5 eV": 9.7}, "colour_CIELAB": {"L*": 80, "a*": -1, "b*": 3, "C*": 3}, "sunlight_absorbed_by_an_opaque_piece_percent": 41, "daylight_through_a_10_nm_film_percent": 18, "width_of_hyperbolic_range_eV": 0.35, "absorption_of_a_small_sphere_in_water_um2_per_um3": {"400 to 700 nm": 13, "700 to 1350 nm": 3.7}, "mean_interband_ε2_from_800_to_2500_nm": 36}, "structure": {"cell": {"a": 7.158, "c": 3.465}, "sites": [["Zr", "3f", 0.4053, 0, 0], ["Ir", "2d", "1/3", "2/3", 0.5], ["Cu", "1a", 0, 0, 0], ["Al", "3g", 0.7466, 0, 0.5]], "relaxed_in": "r²SCAN", "starting_structure": "a calculated one from the Open Quantum Materials Database"}, "ground_state": {"method": "r²SCAN", "program": "dft", "energy_above_hull_meV_per_atom": 43, "magnetic_order": "none"}, "notes_on_the_results": {"notes": ["The free electrons' plasma energy is 3.56 eV (1.5 across c and 5.8 along c). The plasmon is given for light polarised along c, where the crystal conducts best. That polarisation's ε₁ first rises through zero at 1.82 eV, but with an ε₂ of 21 that is too damped to count as a plasmon. The lowest zero that is sharp, or has little loss, is the plasmon at 16.64 eV.", "Up to 8 eV, the mean ε₂ of the transitions between bands has a local peak of 44 at 0.9 eV. For light polarised along c, the ε₂ of the transitions between bands is already over 1 at 0.3 eV, the lowest energy that is looked at, so no onset is given. A clear window, in which it stays under 1 just above the plasmon, is looked for only where the plasmon lies under 5 eV.", "At 633 nm, depending on the polarisation, it reflects 58% across c and 54% along c, a contrast of 3 points by the unrounded values.", "The absorption of a small sphere of it in water has no strong, clear peak between 0.5 and 5 eV, but rises to 55 μm² per μm³ by 5 eV. The sphere's plasmon needs ε₁ near −3.5 and a small ε₂.", "From 0.33 eV to 0.68 eV the crystal is hyperbolic: ε₁ is negative for one polarisation and positive for another, and in both larger in size than ε₂. The loss matters least at 0.48 eV, where ε is 41 + 18i across c and −106 + 45i along c. Its lower end is set by the positive ε₁, and just beyond it ε is 28 + 29i across c. Its upper end is set by the negative ε₁, and just beyond it ε is −25 + 28i along c.", "Its free electrons move almost only along one direction. Such a metal often opens a gap by a Peierls distortion, which needs a larger cell or less symmetry than the relaxation allows."]}, "run_times": {"this_property": ["r²SCAN single point with independent-particle optics (9 atoms, 468 k-points, 122 bands, k·p interpolation between the k-points): 85 s on 4 vCPUs (AMD EPYC)."]}}